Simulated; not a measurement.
{"formula": "Rb4RhO4", "space_group": "I4/m", "property": "effective masses", "method": {"name": "r²SCAN without spin–orbit coupling or phonons, as the bare bands' conductivity masses, averaged over each edge's carriers at 300 K", "program": "The DFT code and BoltzTraP2 26.3.1"}, "notes": ["A carrier's mass is the harmonic mean over directions.", "The distance to the next band is the least at one k-point, among the states within 0.1 eV of the edge.", "The masses are averaged over magnetic domains.", "The moments are held in their order, which a real crystal may have lost at 300 K. Another order, even of nearly the same energy, can halve or double a heavy mass.", "Values are capped at 50 mₑ. A heavier mass is only rough, and the interpolation's noise can make it far too light.", "The remaining notes are on the crystal's structure and ground state.", "r²SCAN can choose the wrong magnetic order, or give one to a crystal that really has none."], "caution": "Some of these results are doubtful; see the notes after them.", "structure": {"cell": {"a": 8.199, "c": 5.6}, "sites": [["Rb", "8h", 0.2061, 0.4039, 0], ["Rh", "2a", 0, 0, 0], ["O", "8h", 0.0705, 0.777, 0]], "relaxed_in": "r²SCAN", "starting_structure": "a calculated one from the Alexandria database"}, "values": {"electron_mass_mₑ": "over 50", "electron_masses_by_direction_mₑ": {"in the ab plane": "over 50", "along c": 40}, "electron_density_of_states_mass_mₑ": 23, "effective_density_of_conduction_states_at_300_K_per_cm3": 2.7e+21, "distance_to_the_next_conduction_band_of_its_spin_eV": 0.0, "hole_mass_mₑ": 46, "hole_masses_by_direction_mₑ": {"in the ab plane": 32, "along c": "over 50"}, "hole_density_of_states_mass_mₑ": 17, "effective_density_of_valence_states_at_300_K_per_cm3": 1.7e+21, "distance_to_the_next_valence_band_of_its_spin_eV": 0.26}, "ground_state": {"method": "r²SCAN", "program": "dft", "energy_above_hull_meV_per_atom": 0, "magnetic_order": "antiferromagnetic"}, "notes_on_the_results": {"notes": ["Electrons: 91 mₑ in the ab plane and 39.9 along c, with a harmonic mean of 64. Their density-of-states mass, with all bands and valleys, is 22.7 mₑ. At the edge's own wavevector, the next band of its spin lies 0.05 eV higher. Among the states within 0.1 eV of the edge, that vertical distance falls to zero.", "Holes: 31.7 mₑ in the ab plane and 390 along c, with a harmonic mean of 45.7. Their density-of-states mass, with all bands and valleys, is 16.8 mₑ. At the edge's own wavevector, the next band of its spin lies 0.32 eV lower. Among the states within 0.1 eV of the edge, that vertical distance falls to about 0.26 eV.", "The gap of these bands, 1.27 eV, is well under HSE06's, 2.66, so their edges may be other states than the real ones, or have other shapes.", "The magnetic cell is twice as large as the crystal's primitive cell. That folds the bands, so the next band can be the same one, brought from another wavevector.", "The interpolation failed our checks on a uniform k-mesh of 160 points, so these masses are from one of 440, with any finer points near the band edges.", "A check of the slopes at some points suggests that the interpolation makes the electrons about 8% too heavy.", "The remaining notes are on the crystal's structure and ground state.", "Without a U, the gap in r²SCAN of a compound with moments on an open d shell can be several times too narrow.", "The ground state leaves out spin–orbit coupling, which is strong on Rh, and can change or remove the moments, and with them the order and any gap."], "on_the_method": {"known_error": "We have no test on magnets or on bands as narrow as its electrons' and holes', whose masses depend strongly on the functional, and whose real carriers often hop as small polarons."}}, "run_times": {"this_property": ["r²SCAN single point with band energies, 8 runs (18 atoms, 128 k-points, spin-polarised): from 24 s (bands at 54 k-points) to 63 s (bands at 320 k-points) on 16 vCPUs (AMD EPYC), summing to 5.9 min.", "BoltzTraP2, band interpolation and Boltzmann transport, 2 runs (18 atoms, 14 bands): 5 s (89 irreducible k-points) and 7 s (235 irreducible k-points) on 4 vCPUs (Intel Xeon).", "Together these used 95 vCPU-minutes."]}}